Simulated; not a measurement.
{"formula": "Ti4CSb2N", "space_group": "P-3m1", "property": "Mössbauer parameters", "of": {"nucleus": "121Sb"}, "method": {"name": "r²SCAN", "program": "dft", "known_error": "In our tests its isomer shifts missed 16 measured ones by 0.5 mm/s on average, and its quadrupole couplings missed 83 measured ones of various elements, three of them Sb's, by 10% in the median."}, "notes": ["The parameters are for atoms at rest. Velocities are for the γ ray of 37.13 keV. The coupling is eQVzz, for the ground level's tabulated quadrupole moment Q of −543 mb (Stone, IAEA, INDC(NDS)-0833, 2021).", "The isomer shift is against InSb, from the density at the nucleus by a straight line that is fitted to the measured shifts of 16 sites. In our tests that line put InSb itself at +0.47 mm/s, and not at zero. How well it ranks similar crystals hasn't been tested.", "Spin–orbit coupling is left out, which can move the gradients at and beside Sb. In our tests it moved some heavy elements' by next to nothing, and Bi's in Bi₂Se₃ by over half."], "structure": {"cell": {"a": 3.25, "c": 12.858}, "sites": [["Ti", "2d", "1/3", "2/3", 0.0842], ["Ti", "2d", "1/3", "2/3", 0.4218], ["C", "1a", 0, 0, 0], ["Sb", "2d", "1/3", "2/3", 0.7463], ["N", "1b", 0, 0, 0.5]], "relaxed_in": "r²SCAN", "starting_structure": "a calculated one from the Open Quantum Materials Database"}, "values": {"sites": {"Sb": {"isomer_shift_mm_per_s": 0.13, "quadrupole_coupling_mm_per_s": 10.31, "Vzz_1e21_V_per_m2": -23.5, "asymmetry": 0, "Vzz_axis": "along c"}}}, "ground_state": {"method": "r²SCAN", "program": "dft", "energy_above_hull_meV_per_atom": 74, "magnetic_order": "none"}, "notes_on_the_results": {"notes": ["By Löwdin's projections, Sb's valence shell holds 1.63 s and 3.64 p electrons, of which the p orbital along the axis of Vzz holds 1.39 electrons, and the two across it 1.13 each on average. These counts move charge from anions to cations, so they compare only between sites with like neighbours, and to about 0.03 electron. In our tests such counts followed large changes of a gradient, but not always those of about 10%. In a few test crystals an s electron was worth about −19 mm/s of shift, and a p electron +1."]}, "run_times": {"this_property": ["r²SCAN single point with electric field gradients, 2 runs (8 atoms): 11 s (2,000 k-points) and 16 s (4,375 k-points) on 16 vCPUs (AMD EPYC).", "r²SCAN single point (8 atoms, 900 k-points): 23 s on 4 vCPUs (AMD EPYC).", "Together these used 8.7 vCPU-minutes."]}}